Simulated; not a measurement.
{"property": "adsorption energy", "adsorbate": "PH3", "adsorbate_name": "phosphine", "adsorbate_formula": "H3P", "surface": "Ir(111), with a quarter layer of O in fcc hollows (2×2)", "series": ["Adsorption of the hydrides of Si, P, S and Cl on Ir(111), with a quarter layer of O in fcc hollows (2×2), changing the element", "Adsorption of the hydrides of group 15 on Ir(111), with a quarter layer of O in fcc hollows (2×2), changing the element", "Adsorption of the compounds MH3 on Ir(111), with a quarter layer of O in fcc hollows (2×2), changing the central atom M", "Adsorption of PH3 on metals with adsorbed O, changing the metal, with its usual cover of O"], "definition": "The energy of the slab with one adsorbate, less those of the relaxed clean slab and the free adsorbate, so that a negative one means binding. It has no zero-point, thermal or spin–orbit term.", "method": "Plane-wave PAW DFT, with a dipole correction and Gaussian smearing of 0.2 eV, extrapolated to none. r²SCAN+rVV10 relaxed the slabs at a cutoff of 570 eV with a shifted 2×2 mesh, and their energies are single points with a shifted 3×3 mesh. rev-vdW-DF2, vdW-DF2 and RPBE each relaxed the lowest structure and its references again, with no search of its own (so a looser form may be lower in it) and with the slab scaled to its own lattice, at 510 eV (570 for vdW-DF2). The free adsorbate is in a box, at Γ with 0.01 eV of smearing. The DFT code's cutoffs are the middle of a smooth edge, and its single points have its search for lower electronic states. The slab's runs have no spin.", "slab": "The slab was cut from the bulk crystal, with 4 atomic layers. The lowest 2 are held at the bulk's places. Its cell has 64 Ir and 4 O, and one adsorbate on one side, which is 0.98 per nm².", "search": "The learned potential PET-MAD with D3 and another learned potential proposed poses from 208 starts and 48 further moves. DFT took a few steps in 10 trials, and went on to relax 3. The search was for the whole molecule, and didn't look for its reactions, whose products may lie much lower. Starts were put in contact, so a barrier may lie between the gas and a structure here.", "known_errors": "This sort of face wasn't checked against measurements. On others r²SCAN+rVV10 mostly bound small adsorbates too strongly, with mean errors of 23% for atoms, radicals and CO on bare metals, 31% for other molecules there and 41% on bare conducting compounds. Against the RPA on its own structures, on Cu, Ru, Mo and TiN, r²SCAN+rVV10 bound molecules more strongly by 0.42 eV on average (44%, in 38 cases), and atoms and radicals by 0.45 eV (12%, in 17). rev-vdW-DF2 did so by 21% and 13%. In 70 random cases, two searches that were at least as thorough as this one differed by over 0.05 eV in five (by up to 1.2 eV, or about 50%), and in a sixth only one of them found a minimum with the molecule whole. So a lower structure is missed in a few per cent or more. In 25 cases, 1.3 to 2 times the area moved the energy by 0.02 eV on average (1%), and 0.19 at most. On ten metallic faces two more held layers moved CO's and O's energies by 0.06 eV on average (2%), and by 0.13 at most. ", "adsorption_energy_eV": {"r²SCAN+rVV10": -2.32, "rev-vdW-DF2": -2.05, "vdW-DF2": -1.48, "RPBE": -1.37}, "agreement": "The 4 functionals agree on the sign. They span 0.95 eV, or 41% of r²SCAN+rVV10's value.", "lower_product_from_another_start": {"about": "So in r²SCAN+rVV10 the whole adsorbate is at best metastable. The barrier to this wasn't calculated and may be high, and other products may lie lower.", "binding": "It is split into HP (bonded to the surface's Ir and O), OH (with O from the slab, with no bond to the surface) and H (bonded to the surface's Ir). Within the adsorbate 2 P–H bonds opened. Within the slab 3 Ir–O bonds opened.", "energy_from_the_same_zero_eV": {"r²SCAN+rVV10": -3.59, "rev-vdW-DF2": -3.23, "vdW-DF2": -1.95, "RPBE": -2.71}}, "log10_of_the_desorption_rate_per_s": {"about": "Only an estimate, which takes the binding energy for the barrier. Its prefactor of 1e15 per second is assumed, and could be off by two or three powers of ten. Each 0.1 eV of error in the energy is about another, and r²SCAN+rVV10 mostly binds too strongly, so the true rate is probably higher, and may lie outside the range. A reaction may come first.", "150 °C": {"r²SCAN+rVV10": -13, "range_over_the_functionals": [-13, -1]}, "300 °C": {"r²SCAN+rVV10": -5, "range_over_the_functionals": [-5, 3]}}, "in_r²SCAN+rVV10": {"geometry": {"about": "A bond here is a distance within 0.4 Å of the sum of two covalent radii, or 0.3 Å with H.", "binding": "Its P is bonded to 1 Ir of the surface.", "bonds_to_the_surface": {"adsorbate P (which had bonds to 3 H) to surface Ir": {"ang": [2.24], "bond_index_ICOBI": [0.66]}}, "height_of_its_lowest_P_over_the_outermost_O_ang": 1.09, "its_most_changed_bonds_free_and_adsorbed_ang": {"P–H": [[1.419, 1.409], [1.419, 1.409], [1.419, 1.409]]}, "angles_free_and_adsorbed_deg": {"at its bonded P": [[92.8, 92.8, 92.8], [100.9, 100.9, 101.0]]}, "largest_move_in_the_slab_but_for_H_ang": {"Ir": 0.14}, "shortest_distance_to_its_periodic_images_ang": 8.67}, "parts_of_the_energy_eV": {"straining_the_slab": 0.13, "straining_the_adsorbate": 0.12, "joining_the_two_in_those_shapes": -2.57}, "rVV10's_term_within_the_whole_eV": -0.29, "bader_charges_e": {"net_on_the_adsorbate's_atoms": 0.41, "at_its_closest_bonds_before_and_after": {"adsorbate P (which had bonds to 3 H)": [1.52, 1.91], "surface Ir": [-0.06, -0.14]}}, "dipole_of_the_free_adsorbate_debye": 0.64, "work_function_clean_and_covered_eV": [5.76, 4.98], "d_band_centre_of_the_clean_site_from_the_fermi_level_eV": {"Ir": -2.27}, "vibrations": {"about": "Harmonic and unscaled. The slab is fixed but for atoms bonded to the adsorbate (unless 6.5 or more times as heavy as their partner), so some modes are partly the slab's. The zero-point change is with all of it fixed. The adsorbed list has only modes with over 12% of their kinetic energy on the adsorbate. Modes against the surface are rough, and those under 100 cm⁻¹ aren't listed.", "free_per_cm": [2404, 2403, 2392, 1132, 1132, 1000], "adsorbed_per_cm": [2443, 2443, 2433, 1103, 1101, 1009, 620, 619, 372, 145, 107, 107], "change_of_zero_point_energy_on_adsorption_eV": 0.13}, "structure": {"about": "In Å, from the slab's nearest atom, with z along the outward normal.", "cell_ang": [[10.844, 0.0, 0.0], [-5.422, 9.391, 0.0], [0.0, 0.0, 25.0]], "adsorbate": ["P 0.00 0.00 2.24", "H -1.09 0.63 2.88", "H 0.00 -1.25 2.88", "H 1.08 0.63 2.88"], "nearest_atoms_of_the_slab": ["Ir 0.00 0.00 0.00", "O -2.72 1.57 1.14", "O 0.00 -3.14 1.14", "O 2.72 1.57 1.15", "Ir -2.73 -0.07 -0.07", "Ir -1.42 -2.33 -0.07", "Ir 1.31 2.39 -0.07", "Ir -1.30 2.40 -0.07", "Ir 1.42 -2.33 -0.07", "Ir 2.73 -0.06 -0.07"]}}, "as_the_other_functionals_relaxed_it": {"rev-vdW-DF2": {"lattice_longer_by_percent": 0.6, "bond_from_its_P_to_Ir_ang": 2.26}, "vdW-DF2": {"lattice_longer_by_percent": 4.0, "bond_from_its_P_to_Ir_ang": 2.31}, "RPBE": {"lattice_longer_by_percent": 1.4, "bond_from_its_P_to_Ir_ang": 2.27}}, "orbital_levels_from_the_vacuum_eV": {"about": "An empty level within 1.2 eV of the vacuum is left out.", "r²SCAN+rVV10": {"free_adsorbate": {"highest_filled": -6.95}}}, "runs_below": "They are those on the slab with its adsorbate, and any that ran out of memory. The references' had like inputs, and are left out with their warnings. The first steps were stopped after six on purpose, which the DFT code can call a failure.", "run_times": ["relaxations with a learned potential, and not DFT (72 atoms): 13 s on one shared H100.", "search for poses with the learned potential PET-MAD-S 1.6.0 and D3 (72 atoms): 858 s on 16 vCPUs (AMD EPYC).", "r²SCAN+rVV10 first steps from several poses in the DFT code, 3 runs (72 atoms): 435 to 1,888 s each on 8 vCPUs (Intel Xeon).", "r²SCAN+rVV10 relaxation, 2 runs (72 atoms): 154 to 303 s each on 8 vCPUs (AMD EPYC).", "r²SCAN+rVV10 forces at displaced structures, for vibrations, in the DFT code (72 atoms): 2,799 s on 8 vCPUs (Intel Xeon).", "r²SCAN+rVV10 single point, 2 runs (72 atoms): 315 to 623 s each on 8 vCPUs (AMD EPYC).", "rev-vdW-DF2 relaxation, 2 runs (72 atoms): 75 to 108 s each on 8 vCPUs (AMD EPYC).", "rev-vdW-DF2 single point, 2 runs (72 atoms): 80 to 174 s each on 8 vCPUs (AMD EPYC, Intel Xeon).", "vdW-DF2 relaxation, 2 runs (72 atoms): 127 to 632 s each on 8 vCPUs (AMD EPYC, Intel Xeon).", "vdW-DF2 single point, 2 runs (72 atoms): 102 to 110 s each on 8 vCPUs (AMD EPYC).", "RPBE relaxation, 2 runs (72 atoms): 106 to 125 s each on 8 vCPUs (AMD EPYC).", "RPBE single point, 2 runs (72 atoms): 89 to 90 s each on 8 vCPUs (AMD EPYC)."]}